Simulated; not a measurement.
{"formula": "Sr2Ni15Zn2", "space_group": "R-3m", "property": "Bader charges", "method": {"name": "r²SCAN, with Bader's analysis of the density", "program": "our DFT code", "known_error": "In our tests on over 100 crystals, our DFT code's and VASP's mean charges of an element differed by 0.01 e in the median, and by about 0.3 e at most, in perchlorates, where our DFT code's match a calculation with all the electrons."}, "notes": ["Sites are numbered by element in the order of the structure's list, and are given only where an element's atoms differ by 0.05 e or more.", "A Bader charge is not an oxidation state: in a salt it's usually smaller, and in an alloy it also counts how the atoms share the space.", "Our own script averages the atoms' charges, and gives any maximum of the density on a bond between two like atoms of a non-metal or metalloid to those atoms.", "Electrons between the atoms, as in an electride, count as an atom's unless the density has a maximum there.", "The remaining notes are on the crystal's structure and ground state.", "r²SCAN can give a metal moments that are too large, or that the real one lacks, and can choose the wrong order."], "values": {"mean_charges_e": {"Sr": 1.3, "Ni": -0.21, "Zn": 0.31}, "charges_of_unlike_sites_e": {"Ni1": -0.23, "Ni2": -0.18, "Ni3": -0.25}, "mean_basin_volumes_Å3": {"Sr": 15.9, "Ni": 12.9, "Zn": 11.6}}, "structure": {"cell": {"a": 8.423, "c": 12.116}, "sites": [["Sr", "6c", 0, 0, 0.349], ["Ni", "9d", 0.5, 0, 0.5], ["Ni", "18f", 0.2872, 0, 0], ["Ni", "18h", 0.1624, 0.8376, 0.1776], ["Zn", "6c", 0, 0, 0.1002]], "relaxed_in": "r²SCAN", "starting_structure": "a calculated one from the Alexandria database"}, "ground_state": {"method": "r²SCAN", "program": "our DFT code", "energy_above_hull_meV_per_atom": 47, "magnetic_order": "ferromagnetic"}, "run_times": {"this_property": ["Our DFT code, r²SCAN single point with Bader charges (19 atoms, 400 k-points, spin-polarised): 97 s on 16 vCPUs (Intel Xeon)."]}}